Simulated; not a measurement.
{"formula": "SmPd2Ge2", "space_group": "I4/mmm", "property": "electron–phonon coupling and superconductivity", "method": {"name": "Harmonic phonons and their coupling to the electrons by linear response in r²SCAN, without spin–orbit coupling, and then the isotropic Eliashberg equations, with an assumed μ* of 0.13, the conventional value (arXiv:cond-mat/9604124), which we take at the phonons' root mean square energy", "program": "our DFT code", "known_error": "In our tests on 39 superconductors it gave 0.3 to 5.5 times the measured transition temperature, and typically 1.3 times, on 20 its λ was typically 1.5 times the value inferred from experiment, and a few metals that hardly superconduct, or don't, got transitions of up to 12 K, but no crystal in those tests has 4f moments."}, "notes": ["The mesh of phonons stands for a supercell 12 Å wide. The electrons' smearing of 0.4 eV, with which the phonons were calculated, can hide a weak charge-density wave. For the sums over the Fermi surface, the phonons and their coupling were interpolated onto a much denser mesh.", "Spin fluctuations are left out, and if they are strong here they would lower the transition, or remove it. The 4f moments of Sm, which would break the pairs and could remove any transition, are left out.", "Our own script gets the gap at 0 K, which is Δ and not 2Δ, from the isotropic transition by Mitrović's fit, the coherence length from that gap, and the penetration depth from λ and the plasma energy, as means over directions for a crystal without defects.", "The remaining notes are on the crystal's structure and ground state.", "Sm is calculated as trivalent, with its 4f electrons held in the core, so their moment and levels are left out. Its PAW file is pslibrary's, regenerated with an added f projector that was set by agreement with VASP."], "caution": "Some of these results are doubtful; see the notes after them.", "values": {"electron_phonon_coupling_lambda": 0.51, "lambda_by_the_element_that_moves": {"Sm": 0.11, "Pd": 0.24, "Ge": 0.16}, "three_lowest_branches_share_of_lambda_percent": 43, "most_strongly_coupled_share_of_the_zone_that_gives_half_of_lambda_percent": 41, "superconducting_temperature_without_4f_moments_K": 0.87, "superconducting_temperature_at_other_mu_star_without_4f_moments_K": {"0.10": 1.5, "0.16": 0.46}, "superconducting_temperature_anisotropic_without_4f_moments_K": 0.97, "superconducting_temperature_by_mcmillans_formula_without_4f_moments_K": 1.0, "superconducting_temperature_by_allen_and_dynes_formula_without_4f_moments_K": 1.0, "superconducting_gap_without_4f_moments_meV": 0.13, "london_penetration_depth_without_4f_moments_nm": 44, "coherence_length_without_4f_moments_nm": 730, "sommerfeld_coefficient_with_phonon_enhancement_mJ_per_K2_per_mol_of_formula_units": 7.8, "states_of_both_spins_at_fermi_level_per_eV_per_atom": 0.44, "plasma_energy_eV": 5.5, "root_mean_square_fermi_speed_1e6_m_per_s": 0.7, "coupling_weighted_logarithmic_mean_phonon_energy_meV": 11, "coupling_weighted_root_mean_square_phonon_energy_meV": 14, "lambda_times_mean_square_phonon_energy_meV2": 99, "phonon_energy_below_which_half_of_lambda_lies_meV": 10, "highest_phonon_energy_meV": 32}, "structure": {"cell": {"a": 4.276, "c": 10.142}, "sites": [["Sm", "2a", 0, 0, 0], ["Pd", "4d", 0, 0.5, 0.25], ["Ge", "4e", 0, 0, 0.3792]], "relaxed_in": "r²SCAN", "starting_structure": "a calculated one from the Materials Project"}, "ground_state": {"method": "r²SCAN", "program": "our DFT code", "energy_above_hull_meV_per_atom": 0, "magnetic_order_without_4f_moments": "none"}, "notes_on_the_results": {"notes": ["The density of states is averaged over much less than 0.1 eV, and a mean over that range differs from it.", "The anisotropic transition temperature is from equations that let the gap vary over the Fermi surface, and follow the density of states away from the Fermi level. At a quarter of that temperature, the middle 90% of the states at the Fermi level have gaps of 0.103 to 0.187 meV, a spread of 60% of their mean. With a transition under 1 K, that spread is unsure, and isn't among the values.", "With an eighth of the points on the mesh for the Fermi surface, λ comes out within 1%, and the transition within 0.1 K. The full mesh's density of states is within 3% of the converged one. The phonons' own mesh wasn't refined. At q = (0.5, 0, 0.5) in the reciprocal axes of the cell that is given, where a distortion would double the primitive cell, the phonons are merely interpolated, so an instability there could be missed.", "The remaining notes are on the crystal's structure and ground state.", "Learned potentials relaxed some other structures of this formula and put them higher, and DFT didn't calculate them, so one may still be lower."]}, "run_times": {"this_property": ["Our DFT code, r²SCAN single point, 2 runs (5 atoms): 8 s (128 k-points) and 12 s (972 k-points) on 4 vCPUs (Intel Xeon).", "Our DFT code, r²SCAN relaxation (5 atoms, 400 k-points, 5 steps): 18 s on 4 vCPUs (Intel Xeon).", "Our DFT code, r²SCAN DFPT electron–phonon coupling with its ground state, Boltzmann resistivity and Eliashberg equations (5 atoms, 432 k-points, 16-point q-mesh, 8,192-point fine k- and q-mesh): 24 min on 16 vCPUs (AMD EPYC).", "Together these used 6.4 vCPU-hours."]}}